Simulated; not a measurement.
{"formula": "Y2Sc3Sb2", "space_group": "C2/m", "property": "magnetic ground state among collinear orders", "method": {"name": "r²SCAN+rVV10", "program": "dft", "known_error": "On metals with no moment on V to Ni or in an f shell in our tests, it told rightly whether a magnet has a net moment or is an antiferromagnet in 4 of 7, gave moments to 7 of 18 that have no magnetic order, and made weak magnets' moments several times too large. Its competing phases and elements may have used any of our builds. Put on one zero, their energies agreed within 0.13 meV per atom in nine of ten, but about one magnetic run in fifty ended in another state."}, "notes": ["The moments are spins alone, and a site's is that within a sphere whose radius is about 0.4 of its atom's shortest bond.", "A label such as Sc1 counts that element's sites, in the structure's order.", "The values with spin–orbit coupling rest on a further run, with no atom moved and the spins started along c. All the others leave it out.", "r²SCAN+rVV10 can give a metal moments that are too large, or that the real one lacks, and can choose the wrong order."], "caution": "Some of these results are doubtful; see the notes after them.", "structure": {"cell": {"a": 11.521, "b": 4.155, "c": 8.197, "beta": 111.92}, "sites": [["Y", "4i", 0.3668, 0, 0.2147], ["Sc", "2a", 0, 0, 0], ["Sc", "4i", 0.123, 0, 0.4432], ["Sb", "4i", 0.3372, 0, 0.7928]], "relaxed_in": "r²SCAN+rVV10", "starting_structure": "a calculated one from the Alexandria database"}, "values": {"magnetic_order": "antiferromagnetic", "kind_of_order_is_decided_in_this_method": false, "net_moment_μB_per_formula_unit": 0.0, "site_moments_μB": {"Y": [0.09, -0.09], "Sc1": [0.1, -0.1], "Sc2": [0.29, -0.29]}, "with_spin_orbit": {"sizes_of_spin_moments_μB": {"Sc": {"from": 0.1, "to": 0.29}}}, "without_it_on_the_same_k_points": {"sizes_of_spin_moments_μB": {"Sc": {"from": 0.1, "to": 0.29}}}, "list_of_orders": [{"order": "parallel spins", "energy_meV_per_magnetic_atom": 0}, {"order": "the ground state's order (spins opposed in all of the Sc2–Sc2 pairs at 3.25 Å and none at 3.47 Å)", "energy_meV_per_magnetic_atom": 1.9}, {"order": "another order (0.3 μB on only 1/3 of the Sc)", "energy_meV_per_magnetic_atom": 12.2}]}, "ground_state": {"method": "r²SCAN+rVV10", "program": "dft", "energy_above_hull_meV_per_atom": 102}, "notes_on_the_results": {"notes": ["By their coarse meshes of k-points, the list's energies can be several meV off.", "The magnetic order is undecided, since the lowest states are too close to rank with confidence. One of them has a net moment of 2.2 μB per formula unit, and the values are for another. Spins are opposed in all of the Sc2–Sc2 pairs at 3.30 Å and in none at 3.42 Å.", "This is the lowest state found from 15 collinear starts. The list's distances and energies, per magnetic atom, are from rougher runs with fewer k-points, on the structure relaxed from parallel spins. With the two compared states relaxed and with the full k-points, this state lies 3.0 meV per magnetic atom below parallel spins. The list leaves out further states, from +21 up. The atoms that count as magnetic here are 2/3 of the Sc."]}}